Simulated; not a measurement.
{"formula": "RbK2CrH6", "space_group": "Fm-3m", "property": "magnetic ground state among collinear orders", "method": {"name": "r²SCAN", "program": "dft", "known_error": "On insulators without a U in our tests, it told rightly whether a magnet has a net moment or is an antiferromagnet in 124 of 135, missed measured ordered moments by 0.4 μB on average, and gave an order to 9 of 22 that really have none. Its competing phases and elements may have used any of our builds. Put on one zero, their energies agreed within 0.13 meV per atom in nine of ten, but about one magnetic run in fifty ended in another state."}, "notes": ["The moments are spins alone, and a site's is that within a sphere whose radius is about 0.4 of its atom's shortest bond."], "caution": "Some of these results are doubtful; see the notes after them.", "values": {"magnetic_order": "antiferromagnetic", "kind_of_order_is_decided_in_this_method": true, "net_moment_μB_per_formula_unit": 0.0, "site_moments_μB": {"Cr": [2.12, -2.12]}, "list_of_orders": [{"order": "the ground state's order (spins opposed in half of the Cr–Cr pairs at 6.13 Å)", "energy_meV_per_magnetic_atom": -1.7}, {"order": "spins opposed in 2/3 of the Cr–Cr pairs at 6.13 Å", "energy_meV_per_magnetic_atom": -0.8}, {"order": "parallel spins", "energy_meV_per_magnetic_atom": 0}, {"order": "no moments", "energy_meV_per_magnetic_atom": 2934}]}, "structure": {"cell": {"a": 8.668}, "sites": [["Rb", "4a", 0, 0, 0], ["K", "8c", 0.25, 0.25, 0.25], ["Cr", "4b", 0.5, 0.5, 0.5], ["H", "24e", 0.3004, 0, 0]], "relaxed_in": "r²SCAN", "starting_structure": "a calculated one from the Alexandria database"}, "ground_state": {"method": "r²SCAN", "program": "dft", "energy_above_hull_meV_per_atom": 32}, "notes_on_the_results": {"notes": ["By their coarse meshes of k-points, the list's energies can be several meV off.", "Spins are opposed in half of the Cr–Cr pairs at 6.13 Å and in all at 8.67 Å. The spins form alternating (111) layers, 5.0 Å apart. With its spins parallel, the net moment is 3.00 μB per formula unit, which counts the spin outside the spheres too.", "This is the lowest state found from four collinear starts. The list's distances and energies, per Cr, are from rougher runs with fewer k-points, on the structure relaxed from parallel spins. With the full k-points, and relaxed only where that promised a gain, this state lies 1.7 meV per Cr below parallel spins. Relaxing this order promised next to no gain, so its structure is the one to which the parallel start relaxed. In the list, the state at +2934 is a metal.", "Without a U, the gap in r²SCAN of a compound with moments on an open d shell can be several times too narrow."]}}